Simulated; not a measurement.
{"formula": "TiGe2F8", "space_group": "C2/m", "property": "one free layer's structure and bands, and the energy to peel it off the crystal", "method": {"name": "r²SCAN+U+rVV10 (U = 1.4 eV on Ti), with HSE06 for the gap that is marked so", "program": "dft", "known_error": "Layers with moments or a Hubbard U are all but untested against measurement, and in our tests of r²SCAN+rVV10 on others its exfoliation energies lay within the wide scatter of measurements for three crystals and 35% under the one measurement for a fourth, the gaps of 11 monolayers were on average a fifth narrower than tunnelling spectra give on a substrate (which itself narrows them), and the ionisation energies of three dichalcogenides were within 0.15 eV of the usual values on a substrate, so that with the narrow gaps their affinities came out 0.4 to 0.6 eV too large, while wide-gap BN's ionisation energy was 1.5 eV too small. Those tests were all without HSE06."}, "notes": ["Here k is in the reciprocal vectors of the layer's cell.", "The layer's gap and levels depend on the Hubbard U, and on the program: in our tests on three such layers, two programs' gaps differed by 0.03 to 0.5 eV.", "The layer's values leave out spin–orbit coupling.", "The shortest contact between the crystal's layers is F–F.", "The layer was relaxed with about 14 Å of vacuum between its images, keeping its symmetry, and wasn't tested for distortions or unstable vibrations. Its cell is converged to about 0.3% by its stress, with any steps made between relaxations in fixed cells.", "The space group and the ground state are the bulk crystal's, as are the sizes of the errors in the later notes, though their warnings about the method hold for the layer too.", "The remaining notes are on the crystal's structure and ground state.", "In our tests on five chlorides and bromides, the gap in r²SCAN with a U was up to 1.5 eV too narrow. We have tested no fluoride, whose gap may be several eV too narrow."], "caution": "Some of these results are doubtful; see the notes after them.", "values": {"exfoliation_energy_meV_per_Å2": 14.3, "exfoliation_energy_meV_per_atom": 42, "layer_band_gap_eV": 3.16, "layer_gap_is_direct": null, "layer_least_direct_gap_eV": 3.18, "layer_least_direct_gap_at": "Γ", "layer_band_gap_hse06_eV": 4.09, "layer_ionisation_energy_eV": 7.37, "layer_electron_affinity_eV": 4.21, "layer_magnetic_order": "none", "layer_thickness_between_outermost_nuclei_Å": 2.69, "layer_strain_when_freed_percent": {"least": -1.1, "greatest": -0.7}, "layer_spacing_in_the_crystal_Å": 4.86, "shortest_contact_between_layers_Å": 2.96}, "structure": {"free_layer": {"layer_group_in_its_standard_setting": "c2/m11", "cell": {"a": 5.716, "b": 5.716, "gamma": 104.65}, "columns": ["element", "x", "y", "height_Å"], "atoms": [["Ti", 0.0, 0.0, 0.0], ["Ge", 0.6029, 0.3971, -1.345], ["Ge", 0.3971, 0.6029, 1.345], ["F", 0.8398, 0.1602, -1.212], ["F", 0.283, 0.0971, -1.017], ["F", 0.9029, 0.717, -1.017], ["F", 0.377, 0.623, -0.49], ["F", 0.623, 0.377, 0.49], ["F", 0.0971, 0.283, 1.017], ["F", 0.717, 0.9029, 1.017], ["F", 0.1602, 0.8398, 1.212]], "relaxed_in": "r²SCAN+U+rVV10 (U = 1.4 eV on Ti)"}, "bulk_crystal": {"cell": {"a": 9.153, "b": 7.035, "c": 5.028, "beta": 105.05}, "sites": [["Ti", "2a", 0, 0, 0], ["Ge", "4i", 0.3533, 0, 0.7223], ["F", "4i", 0.1253, 0, 0.755], ["F", "4i", 0.3906, 0, 0.1005], ["F", "8j", 0.1218, 0.188, 0.2123]], "relaxed_in": "r²SCAN+U+rVV10 (U = 1.4 eV on Ti)", "starting_structure": "a calculated one from the Alexandria database"}}, "ground_state": {"method": "r²SCAN+U+rVV10", "program": "dft", "energy_above_hull_meV_per_atom": 31, "magnetic_order": "none"}, "notes_on_the_results": {"notes": ["The layer's gap comes out indirect, with its valence top at k = (0.5, −0.5) and its conduction bottom at k = (0.5, 0), but by under 0.1 eV, too little for the method to settle.", "In HSE06, by the DFT code, at the same positions and without spin–orbit coupling, the layer's gap is 4.09 eV, direct or nearly so. The crystal's gap in HSE06 is 3.82 eV."]}, "run_times": {"this_property": ["r²SCAN+U+rVV10 single point, 5 runs (11 atoms): from 9 s to 13 s (both of those: 96 k-points) on 4 vCPUs (AMD EPYC), summing to 53 s.", "r²SCAN+U+rVV10 relaxation in a fixed cell, 4 runs (11 atoms, 16 k-points, cell with vacuum): from 7 s (7 steps) to 9 s (4 steps) on 16 vCPUs (AMD EPYC), summing to 31 s.", "r²SCAN+U+rVV10 single point with band energies, 2 runs (11 atoms, 16 k-points, cell with vacuum): 8 s (bands at 38 k-points) and 10 s (bands at 49 k-points) on 16 vCPUs (AMD EPYC).", "HSE06 single point with band energies, 2 runs (11 atoms): 14 s (60 k-points, bands at 6 k-points) and 15 s (12 k-points, bands at 3 k-points, cell with vacuum) on 16 vCPUs (AMD EPYC).", "Together these used 24 vCPU-minutes."]}}